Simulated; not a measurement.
{"formula": "BiRhS", "space_group": "P2_13", "property": "lattice thermal conductivity", "of": {"temperature_K": 300}, "method": {"name": "the phonons' Boltzmann equation with three-phonon, four-phonon and isotope scattering, and wave-like tunnelling between branches, on forces from r²SCAN", "program": "The DFT code, phono3py 4.13 and FourPhonon 1.3, with our own scripts for the force constants", "known_error": "In our test of r²SCAN near 300 K on 44 crystals that are bonded in three dimensions, it lay typically 13% above single crystals' measured values and 50% above polycrystals', and one in ten was off by a factor of 2."}, "notes": ["The crystal is taken as perfectly ordered, and any mixing of its elements on one kind of site, as in a solid solution, would usually lower the conductivity, and greatly if their masses differ widely.", "The conductivity is a mean over directions, for the perfect lattice as it is at 0 K, whether or not that survives to this temperature.", "The force constants were fitted to the forces in 90 randomly displaced supercells, with Born charges found by perturbation theory with r²SCAN.", "The strongest bonds set the cubic forces' share, which says little of a loosely held atom.", "The carriers' medians are weighted by the heat that each mode carries, and that of the free path needn't be the product of the other two. These medians follow whichever modes still carry the heat, so more scattering can raise them.", "Branches are counted from the lowest at each wavevector.", "The phonons' mesh has 729 wavevectors, and a listed mode's share of the heat is that of all its equivalent wavevectors together. The modes nearest Γ also stand for the longer waves that the mesh misses, so their shares, and those of the lowest frequencies, depend on the mesh.", "The grains' walls are taken to scatter every phonon.", "Wavevectors q are in the reciprocal axes of the conventional cell.", "The vibrations are calculated without spin–orbit coupling, which can shift them with such heavy atoms.", "The remaining notes are on the crystal's structure and ground state.", "Without spin–orbit coupling, the gap in r²SCAN of a compound of Pb, Bi or Po can be far wider than the real one, as it is in PbTe and Bi₂Te₃.", "With spin–orbit coupling a gap in r²SCAN is usually too narrow, so it needn't be nearer the real one than the gap without."], "structure": {"cell": {"a": 6.183}, "sites": [["Bi", "4a", 0.3723, 0.3723, 0.3723], ["Rh", "4a", 0.0205, 0.0205, 0.0205], ["S", "4a", 0.6185, 0.6185, 0.6185]], "relaxed_in": "r²SCAN", "starting_structure": "a calculated one from the Materials Project"}, "values": {"conductivity_W_per_m_K": 22, "isotopically_pure_conductivity_W_per_m_K": 22, "conductivity_in_100_nm_grains_W_per_m_K": 6.1, "frequency_below_which_heat_is_carried_in_100_nm_grains_cm-1": {"50%": 58, "90%": 93}, "percent_of_heat_by_the_lowest_three_branches_in_100_nm_grains": 82, "lattice_thermal_diffusivity_mm2_per_s": 11, "isochoric_heat_capacity_MJ_per_m3_K": 1.95, "heat_carriers": {"median_free_path_nm": 380, "median_speed_km_per_s": 2.3, "median_lifetime_ps": 150, "percent_of_heat_capacity_that_carries_half_the_heat": 1.3}, "frequency_below_which_heat_is_carried_cm-1": {"50%": 48, "90%": 67}, "percent_of_heat_by_frequency_cm-1": {"0 to 30": 12, "30 to 40": 15, "40 to 50": 25, "50 to 60": 29, "60 to 70": 11, "70 to 80": 3, "over 80": 4}, "percent_of_heat_by_branch": {"1": 36, "2": 31, "3": 27, "4": 2, "5": 1, "6": 0, "7 to 36": 3}, "modes_that_carry_the_most_heat": [{"branch": 3, "at": "q = (1/9, 1/9, 0)", "equivalent_wavevectors": 12, "frequency_cm-1": 38, "speed_km_per_s": 4.3, "lifetime_ps": 170, "percent_of_heat": 6.4}, {"branch": 3, "at": "q = (1/9, 1/9, 1/9)", "equivalent_wavevectors": 8, "frequency_cm-1": 45, "speed_km_per_s": 4.1, "lifetime_ps": 240, "percent_of_heat": 4.9}, {"branch": 3, "at": "q = (1/9, 0, 0)", "equivalent_wavevectors": 6, "frequency_cm-1": 29, "speed_km_per_s": 4.7, "lifetime_ps": 180, "percent_of_heat": 4.8}, {"branch": 2, "at": "q = (1/3, 1/9, 1/9)", "equivalent_wavevectors": 24, "frequency_cm-1": 49, "speed_km_per_s": 2.2, "lifetime_ps": 180, "percent_of_heat": 2.6}, {"branch": 2, "at": "q = (2/9, 2/9, 1/9)", "equivalent_wavevectors": 24, "frequency_cm-1": 48, "speed_km_per_s": 2.3, "lifetime_ps": 170, "percent_of_heat": 2.6}, {"branch": 1, "at": "q = (1/3, 1/9, 1/9)", "equivalent_wavevectors": 24, "frequency_cm-1": 47, "speed_km_per_s": 2.1, "lifetime_ps": 190, "percent_of_heat": 2.6}, {"branch": 1, "at": "q = (2/9, 2/9, 1/9)", "equivalent_wavevectors": 24, "frequency_cm-1": 44, "speed_km_per_s": 2.3, "lifetime_ps": 160, "percent_of_heat": 2.5}, {"branch": 3, "at": "q = (2/9, 1/9, 0)", "equivalent_wavevectors": 12, "frequency_cm-1": 59, "speed_km_per_s": 3.6, "lifetime_ps": 120, "percent_of_heat": 2.4}], "heat_capacity_weighted_anharmonic_linewidth_percent_of_frequency": 0.55, "cubic_forces_at_classical_thermal_displacements_percent_of_harmonic": 14, "four_phonon_percent_of_heat_carrying_phonons_scattering": 5, "tunnelling_percent_of_conductivity": 0}, "ground_state": {"method": "r²SCAN", "program": "dft", "energy_above_hull_meV_per_atom": 0, "magnetic_order": "none"}, "notes_on_the_results": {"notes": ["The conductivity would be 6% higher without four-phonon scattering, and 2% lower in the relaxation-time approximation.", "Our own correction for the longest sound waves, which phono3py's mesh samples poorly, gives 9% of the conductivity.", "By the fitted force constants, the lowest optical mode at Γ is 81 cm⁻¹, with 90% of its kinetic energy on Bi; and the lowest mode of the waves that double the cell, at X, is 59 cm⁻¹, moving the atoms mostly across the wavevector, with 70% of its kinetic energy on Bi and 24% on Rh.", "A separate calculation of its harmonic spectrum, by frozen waves, found no imaginary mode at its own wavevectors."]}, "run_times": {"this_property": ["Drawing of randomly displaced supercells: 1 s on 4 vCPUs (Intel Xeon).", "r²SCAN single point, 82 runs: from 8 s (48 atoms, 6 k-points) to 40 s (60 atoms, 18 k-points) on 16 vCPUs (AMD EPYC), summing to 23 min.", "r²SCAN single point, 12 runs (36 atoms): from 25 s (2×2×2 k-mesh) to 38 s (9 k-points) on 4 vCPUs (AMD EPYC), summing to 6.3 min.", "r²SCAN DFPT permittivity and Born charges with their ground state (12 atoms, 5×5×5 k-mesh, further k-points of its own for the field's response): 20 s on 16 vCPUs (AMD EPYC).", "phono3py and FourPhonon, phonon Boltzmann transport with three-phonon scattering and randomly sampled four-phonon processes, after a fit of force constants to given forces (12 atoms, 729 three-phonon q-points): 2.1 min on 16 vCPUs (AMD EPYC).", "Together these used 7.1 vCPU-hours."]}}